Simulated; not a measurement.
{"formula": "CaLaMg2", "space_group": "P4/mmm", "property": "plasma frequency and Fermi velocity", "method": {"name": "r²SCAN", "program": "The DFT code and BoltzTraP2 26.3.1", "known_error": "In our tests on 28 metals, its plasma frequencies missed the measured ones by 13% in the median and were mostly too high, most of all in the magnets Fe and FeSn, at 1.7 and 2.6 times the measured."}, "notes": ["BoltzTraP2 interpolated the bands from 1035 irreducible k-points. The sums over the Fermi surface are at 300 K, without spin–orbit coupling. The plasma frequency is Drude's, unscreened. All electrons are taken to have one mean free path λ, which isn't calculated. Correlations that make electrons heavier are left out."], "values": {"plasma_frequency_eV": 2.25, "rms_fermi_velocity_1e5_m_per_s": 3.29, "resistivity_times_mean_free_path_1e-16_ohm_m2": 34.8, "lowest_plasma_frequency_eV": 1.84, "highest_plasma_frequency_eV": 2.9, "resistivity_times_mean_free_path_along_best_axis_1e-16_ohm_m2": 23.1, "resistivity_times_mean_free_path_along_worst_axis_1e-16_ohm_m2": 46.5}, "structure": {"cell": {"a": 5.654, "c": 3.955}, "sites": [["Ca", "1a", 0, 0, 0], ["La", "1c", 0.5, 0.5, 0], ["Mg", "2e", 0, 0.5, 0.5]], "relaxed_in": "r²SCAN", "starting_structure": "a calculated one from the Alexandria database"}, "ground_state": {"method": "r²SCAN", "program": "dft", "energy_above_hull_meV_per_atom": 17, "magnetic_order": "none"}, "notes_on_the_results": {"notes": ["The plasma frequency is 1.84 eV in the ab plane and 2.90 along c, with a root mean square of 2.25. On their own k-mesh, these sums have 0.57 states per eV and atom at the Fermi level.", "The resistivity times λ is 46.5 × 10⁻¹⁶ Ω m² in the ab plane and 23.1 along c, with a harmonic mean of 34.8.", "The remaining notes are on the crystal's structure and ground state.", "The crystal lies 17 meV per atom above another structure of this formula, one from the Materials Project in space group Fm-3m."]}, "run_times": {"this_property": ["r²SCAN single point with band energies, 6 runs (4 atoms, 350 k-points): from 9 s (bands at 70 k-points) to 13 s (bands at 320 k-points) on 4 vCPUs (Intel Xeon), summing to 70 s.", "r²SCAN single point with band energies (4 atoms, 350 k-points, bands at 1,035 k-points): 9 s on 16 vCPUs (AMD EPYC).", "BoltzTraP2, band interpolation and Boltzmann transport, 4 runs (4 atoms, 5 bands): from 3 s (70 irreducible k-points) to 11 s (1,035 irreducible k-points) on 4 vCPUs, summing to 24 s.", "Together these used 8.7 vCPU-minutes."]}}